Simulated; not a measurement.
{"step": "CH3CH(CH3)OH* → CH3CH(CH3)O* + H*", "face": "Co(0001)", "about": "Part of a network of reactions for the thermal atomic layer deposition of Co on itself. The slab was cut from the crystal at rev-vdW-DF2's lattice (a = 2.478, c = 4.003 Å), and is 6.0 Å thick, with its lowest 50% of atoms held. It's a magnet in rev-vdW-DF2, with up to 1.7 μB on an atom, and the learned potentials that proposed its structures take no spin. In rev-vdW-DF2's tests of this slab with Cl, CO and an adatom, a finer k-mesh than the energies' moved an energy of adsorption by up to 0.02 eV (1.2%), a wider cell (where the site was the same) by 0.01 eV (0.7%), and more held layers by 0.02 eV (0.9%), where the percentages are of those energies' mean size. r²SCAN+rVV10 makes the clean slab a stronger magnet than rev-vdW-DF2 does (1.80 μB an atom against 1.67), and can stand apart on it: counted from CH₄ and H₂, it puts a C atom 0.67 eV higher, against at most 0.13 on the pure metals without spin.", "method": "Plane-wave PAW DFT in our DFT code. rev-vdW-DF2 made the structures and vibrations, from starts that learned potentials proposed, and r²SCAN+rVV10, optB88-vdW and RPBE are single points on those structures. optB88-vdW is close kin to rev-vdW-DF2, so their agreement shows little, and RPBE has no dispersion, so it binds large fragments too weakly. A star marks what is adsorbed. Each fragment is alone in its cell on a clean face, where a film that grows is crowded and rough. Energies are electronic, with no zero-point energy unless they say so. The slab is Co64, with its lowest 32 atoms held, in a cell of 0.85 nm² by 22.5 Å, with a dipole correction. Its k-mesh is 2×2 shifted for structures and 3×3 shifted for energies, which are extrapolated from a Gaussian smearing of 0.2 eV. Each energy had a search for lower electronic states. rev-vdW-DF2's also tested for a magnet, and the other methods have spin only where it found one. Wavenumbers are with the slab held still, so by the reduced mass the stretch of a bond to one of its atoms is too low, by up to about half where that atom is much the lighter. Reactants and products are each at their lowest found, and apart, from runs that aren't among those timed here. Free molecules and solids were relaxed in rev-vdW-DF2 too, in cells and meshes of their own, and each method has one cutoff for them and the slab. Atoms count as bonded within 1.22 times the sum of their covalent radii plus 0.1 Å, and hollows of different stacking aren't told apart.", "search": "The learned potential PET-MAD began 18 scans and 40 guesses with the bonds half made, and refined the lowest, which it also tried at 24 other places. Another learned potential climbed from 32 copies of the lowest tops. DFT tried 4 of the lowest paths, and a lower one may exist. Moves between sites and conformers are taken to be faster than the step. One calculator jumped between all these structures, which is the likely cause of any warning on its trajectory's energy.", "known_errors": ["Against 15 barriers of small molecules on Ru, Rh, Ir and NiAl, derived from measurements (three are those of functionals that match molecular beams, one of them RPBE), the mean absolute error was 0.41 eV (46% of the mean size) in rev-vdW-DF2, 0.50 (55%) in r²SCAN+rVV10, 0.35 (39%) in optB88-vdW and 0.16 (18%) in RPBE. On average rev-vdW-DF2 put the 7 from the gas 0.56 eV (77%) too low, the 5 splittings on the surface 0.29 eV (31%) too low and the 3 recombinations 0.28 eV (22%) too high. In rev-vdW-DF2, 29 differences between them of over 0.2 eV (0.87 on average) were 58% off, and 86% had the right sign. So rev-vdW-DF2 missed our pass mark (0.2 eV and 25%, with differences under 50% off and 85% right in sign). RPBE met it. Trends between faces are barely tested. No measured case had a halogen, a precursor or a large ligand, or was on Mo or a silicide.", "A random 162 steps were searched again on PET-MAD alone, about three times as hard and from another seed. In rev-vdW-DF2 its top was over 0.1 eV lower (about 14% of a typical barrier) in 24, and that much higher in 11. Only 10 of the lower ones were converged saddles that lead to the products, and those were at most 0.5 eV lower.", "As a test of the program alone, VASP made r²SCAN+rVV10 single points on the same structures for 1099 steps of smaller fragments without spin. Its barriers differed from our DFT code's by a mean 0.004 eV (0.6% of their mean size), and by at most 0.03."], "outcome": "The top is a saddle that was converged on DFT's forces, with a negative curvature along its mode. DFT relaxations from its two sides gave the structures before and after it. Those could stop at 0.05 eV/Å, so either may be a shelf and no true minimum.", "top_above_the_reactants_eV": {"rev-vdW-DF2": 0.73, "r²SCAN+rVV10": 0.71, "optB88-vdW": 0.78, "RPBE": 0.96, "range": "0.25 eV, 31% of their mean size (0.07 eV without RPBE)"}, "top_above_the_free_molecule_eV": {"rev-vdW-DF2": 0.03, "r²SCAN+rVV10": -0.13, "optB88-vdW": 0.0, "RPBE": 1.04, "range": "1.17 eV, 390% of their mean size (0.16 eV without RPBE)", "signs": "differ, but only by RPBE's"}, "reaction_energy_eV": {"rev-vdW-DF2": -0.89, "r²SCAN+rVV10": -1.15, "optB88-vdW": -0.87, "RPBE": -0.53, "range": "0.62 eV, 72% of their mean size (0.28 eV without RPBE)", "signs": "agree"}, "rates": {"about": "By transition-state theory, at kT/h over the highest in free energy of the top and the two sides, with no tunnelling, diffusion or count of equivalent paths. Where two fragments meet, a constant is per site, and is to be multiplied by both coverages. The adsorbate's atoms vibrate harmonically on a rigid slab, with imaginary modes and those under 50 cm⁻¹ raised to that, which understates the entropy of what is loosely bound.", "°C": [200, 300, 400], "forward": {"rev-vdW-DF2_zero_point_change_to_the_top_eV": -0.19, "rev-vdW-DF2_prefactor_over_the_top_at_300_°C_per_s": "5.1e+12", "log10_rate_constant_per_s": {"rev-vdW-DF2": [6.9, 8.0, 8.7], "r²SCAN+rVV10": [7.1, 8.1, 8.9], "optB88-vdW": [6.4, 7.6, 8.4], "RPBE": [4.5, 6.0, 7.0], "range": [2.6, 2.1, 1.9], "range_without_RPBE": [0.7, 0.5, 0.5]}}, "backward": {"rev-vdW-DF2_zero_point_change_to_the_top_eV": -0.09, "rev-vdW-DF2_prefactor_over_the_top_at_300_°C_per_s": "4.5e+13", "log10_rate_constant_per_s": {"rev-vdW-DF2": [-2.8, 0.2, 2.3], "r²SCAN+rVV10": [-5.4, -2.0, 0.4], "optB88-vdW": [-3.1, -0.1, 2.1], "RPBE": [-1.4, 1.3, 3.2], "range": [4.0, 3.3, 2.8], "range_without_RPBE": [2.6, 2.2, 1.9]}}, "from_the_gas": {"about": "Of an ideal gas that is trapped at every collision, and then either leaves or takes this step, on 15 sites a nm².", "collisions_per_site_and_s_at_10_Pa": [10000.0, 9500.0, 8700.0], "log10_chance_per_collision": {"rev-vdW-DF2": [-2.7, -2.8, -2.8], "r²SCAN+rVV10": [-1.0, -1.4, -1.6], "optB88-vdW": [-2.4, -2.5, -2.6], "RPBE": [-13.4, -11.6, -10.3], "range": [12.4, 10.2, 8.7], "range_without_RPBE": [1.7, 1.4, 1.2]}}}, "in_rev-vdW-DF2": {"apart": {"CH3CH(CH3)OH*": "O to 1 Co", "CH3CH(CH3)O*": "O to 3 Co", "H*": "H to 3 Co"}, "along_the_path": {"before": {"eV_against_the_top_on_the_structures_mesh": -0.67, "parting_O11–H12_Å": 0.98, "bonded": "O to 1 Co"}, "top": {"eV_against_the_top_on_the_structures_mesh": 0.0, "parting_O11–H12_Å": 1.26, "bonded": "O to 3 Co"}, "after": {"eV_against_the_top_on_the_structures_mesh": -1.5, "parting_O11–H12_Å": 2.71, "bonded": "O to 3 Co; H to 3 Co"}}, "at_the_top": {"bonds_to_the_slab_Å": {"O11–Co(s)": [2.16, 2.21, 2.22]}, "own_bonds_Å": {"C1–C5": 1.52, "C5–C7": 1.52, "C5–O11": 1.47, "O11–H12": 1.26}, "bader_charge_e": -0.32, "bader_charges_e": {"C1": 0.02, "C5": 0.42, "C7": 0.02, "O11": -1.03}, "work_function_eV": {"clean": 5.21, "with_it": 4.24}, "d_band_centre_of_the_bonded_atoms_when_clean_eV": -1.39, "moment_of_the_cell_μB": {"clean": 106.89, "with_it": 106.6}, "largest_move_of_a_slab_atom_Å": 0.09, "wavenumbers_cm-1": "1202i 42 47 61 134 137 221 225 273 381 413 484 561 768 878 907 916 1067 1121 1146 1229 1304 1312 1350 1365 1423 1425 1435 1448 2924 2933 2937 2999 3005 3011 3014", "structure_Å": "C1 0.00 0.00 3.54; H2 -0.09 -1.04 3.19; H3 0.09 -0.01 4.63; H4 0.92 0.43 3.11; C5 -1.20 0.82 3.12; H6 -2.13 0.36 3.50; C7 -1.13 2.28 3.52; H8 -1.09 2.37 4.62; H9 -0.22 2.75 3.10; H10 -2.01 2.83 3.16; O11 -1.31 0.76 1.65; H12 -2.35 0.18 1.23; Co(s) -2.55 1.57 0.00; Co(s) -1.23 -0.72 0.00; Co(s) -0.04 1.49 0.07"}}, "notes": ["No barrier was sought between the gas and its adsorbed state."], "run_times": ["a search for a fragment's poses with the learned potential PET-MAD (76 atoms): 987 s on 16 vCPUs (AMD EPYC).", "a search for a step's saddles with the learned potential PET-MAD (76 atoms): 993 s on 16 vCPUs (Intel Xeon).", "rev-vdW-DF2 search for a saddle and its ends in our DFT code, with the learned potential PET-MAD choosing the steps, 2 runs (76 atoms): 1,611 to 2,503 s each on 16 vCPUs (Intel Xeon).", "rev-vdW-DF2 relaxation of a slab in our DFT code (64 atoms): 82 s on 16 vCPUs (Intel Xeon).", "rev-vdW-DF2 single point on a slab in our DFT code, with a search for lower electronic states, 3 runs (64 to 76 atoms): 138 to 524 s each on 16 vCPUs (AMD EPYC, Intel Xeon).", "r²SCAN+rVV10 single point on a slab in our DFT code, with a search for lower electronic states, 2 runs (64 to 76 atoms): 241 to 424 s each on 16 vCPUs (AMD EPYC, Intel Xeon).", "optB88-vdW single point on a slab in our DFT code, with a search for lower electronic states, 2 runs (64 to 76 atoms): 277 to 298 s each on 16 vCPUs (AMD EPYC, Intel Xeon).", "RPBE single point on a slab in our DFT code, with a search for lower electronic states, 2 runs (64 to 76 atoms): 124 to 265 s each on 16 vCPUs (AMD EPYC, Intel Xeon).", "searches for saddles and their ends with a learned potential, and not DFT (76 atoms): 18 s on one shared H100.", "rev-vdW-DF2 force constants of an adsorbate by finite differences in our DFT code, 2 runs (76 atoms): 941 to 1,094 s each on 16 vCPUs (AMD EPYC)."]}